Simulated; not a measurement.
{"formula": "LaCuSi", "space_group": "Immm", "property": "Bader charges", "method": {"name": "r²SCAN, with Bader's analysis of the density", "program": "our DFT code", "known_error": "In our tests on over 100 crystals, our DFT code's and VASP's mean charges of an element differed by 0.01 e in the median, and by about 0.3 e at most, in perchlorates, where our DFT code's match a calculation with all the electrons."}, "notes": ["A Bader charge is not an oxidation state: in a salt it's usually smaller, and in an alloy it also counts how the atoms share the space.", "Our own script averages the atoms' charges, and gives any maximum of the density on a bond between two like atoms of a non-metal or metalloid to those atoms.", "Electrons between the atoms, as in an electride, count as an atom's unless the density has a maximum there."], "values": {"mean_charges_e": {"La": 1.52, "Cu": -0.6, "Si": -0.93}, "mean_basin_volumes_Å3": {"La": 22.4, "Cu": 18.6, "Si": 23.3}}, "structure": {"cell": {"a": 4.168, "b": 7.377, "c": 8.366}, "sites": [["La", "4i", 0, 0, 0.2582], ["Cu", "4g", 0, 0.3252, 0], ["Si", "4h", 0, 0.3363, 0.5]], "relaxed_in": "r²SCAN", "starting_structure": "a calculated one from the Alexandria database"}, "ground_state": {"method": "r²SCAN", "program": "our DFT code", "energy_above_hull_meV_per_atom": 41, "magnetic_order": "none"}, "notes_on_the_results": {"notes": ["The remaining notes are on the crystal's structure and ground state.", "The crystal lies 41 meV per atom above another structure of this formula, a measured one (COD 1542213) in space group P6_3/mmc."]}, "run_times": {"this_property": ["Our DFT code, r²SCAN single point with Bader charges (6 atoms, 720 k-points): 30 s on 4 vCPUs (Intel Xeon)."]}}